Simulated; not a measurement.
{"material": "amorphous Hf₀.₈Y₀.₂O₁.₁₆N₀.₅ on monolayer WSe₂", "family": "amorphous insulators on monolayer channels", "design": {"channel": "WSe2", "host": "Hf", "guest": "Y", "share": 0.2, "nitrogen": 0.3}, "what": "one periodic stack of amorphous Hf₀.₈Y₀.₂O₁.₁₆N₀.₅ and monolayer WSe₂, with two interfaces", "formula": "Hf36W12Y9H8N23O55Se24", "method": "A stack is periodic, with one perfect trigonal prismatic sheet of 12 formula units between the two faces of a film of the insulator. The film was melted and quenched alone by the learned potential PET-MAD, with every mass set to 25 u, and four hydrogens on each face, which extra anions balance (two H₂O in an oxide). Restraints kept it within 21 Å, the anions apart, and each hydrogen on an anion near its face. That potential, with D3's dispersion, laid the sheet on the film and set the stack's height. Then r²SCAN+rVV10 relaxed its atoms for up to about eight steps at Γ, and r²SCAN at one other k-point lined up the sheet and the film's middle by the potentials at their atoms. The insulator's edges are medians over 6 cells of the glass alone, which PET-MAD quenched and r²SCAN relaxed. They are from PBE0 with 1/ε∞ of exact exchange, in one snapshot of PET-MAD's zero-point and 300 K vibrations. The sheet is cut from the 2H crystal, as r²SCAN+rVV10 relaxes that. Its edges are the free sheet's in HSE06, each moved as spin–orbit coupling moves r²SCAN's. The code is our DFT code, but for the crystal, the spin–orbit shifts and the glass's ε∞, which are VASP's.", "check_against_measurements": {"summary": "This method failed its check, against 20 barriers for holes by photoemission on MoS₂ and WS₂ of one or more layers. A change of insulator was 1.31 eV off (root mean square), where 0.5 was allowed and predicting no change gives 1.28. The values were 1.0 eV off, and the worst, one each of TiO₂ and ZnO, 2.5 eV. Three changes of channel on silica were 0.95 eV off, against 0.57. Six conduction edges by internal photoemission were from 0.4 eV too low to 1.4 eV too high. These figures are from before hydrogen was tethered to the anions in the melt. The channel's gap, which the barrier for electrons subtracts, is unchecked, as are the density, the permittivity and the bonds.", "properties": {}}, "caveats": ["The barriers rest on the dipoles of the film's faces, which the potential and the assumed amount of hydrogen set, and the standard errors leave that out. The potential feels no long-range field, and nothing keeps a film unpolarised. So a stack's barriers are for the film's middle, between faces whose own can differ by 2 eV. An insulator that is grown on a sheet may meet it quite differently, and its screening of the sheet's gap isn't included.", "A stack has a gap if r²SCAN gives it over 0.3 eV at its one k-point. The others are averaged in, and the mean is unsound if they are the majority.", "By our own rule, a cell is partly crystallised if its cations' strongest Bragg peak is over half a perfect crystal's. Glassy ones have 0.15 to 0.4 of it, and some lie between.", "The hybrid's gaps of these glasses can miss those of real films by about 2 eV either way. Silica's is 9.9 eV against a measured 8.9 (Afanas'ev and Stesmans, 2000).", "The quick quench leaves defects in some films, such as molecules of water, or silicon with under four anions."], "this_stack": {"electron_barrier_ev": 1.398, "hole_barrier_ev": 1.113, "r2scan_gap_at_one_k_point_ev": 2.297}, "mean_of_all_stacks": {"electron_barrier_ev": 1.687, "hole_barrier_ev": 0.821, "percent_with_a_gap": 100.0}, "partly_crystallised": false, "strongest_bragg_peak_of_the_cations": 0.224, "closest_pair_across_without_hydrogen": {"atoms": "Se–O", "angstrom": 3.02}, "hydrogens_on_no_anion": 0, "oxygens_with_two_or_more_hydrogens": 1, "quench_ps": 13.8, "structure_from_learned_potential": {"lattice_angstrom": [[11.424, 0.0, 0.0], [-5.712, 9.894, 0.0], [0.0, 0.0, 25.702]], "sites_fractional": [["W", 0.1497, 0.6484, 0.0633], ["Se", 0.8172, 0.3161, 0.9982], ["Se", 0.8175, 0.3162, 0.1277], ["W", 0.3167, 0.9821, 0.0628], ["Se", 0.9841, 0.6488, 0.9981], ["Se", 0.9834, 0.6495, 0.1279], ["W", 0.1494, 0.1479, 0.0616], ["Se", 0.8179, 0.8159, 0.9975], ["Se", 0.8177, 0.816, 0.1268], ["W", 0.3151, 0.4804, 0.0619], ["Se", 0.9836, 0.1497, 0.9973], ["Se", 0.9847, 0.1494, 0.1271], ["W", 0.4832, 0.816, 0.0628], ["Se", 0.1495, 0.4826, 0.9978], ["Se", 0.1506, 0.4815, 0.1276], ["W", 0.4836, 0.315, 0.062], ["Se", 0.1508, 0.9812, 0.9974], ["Se", 0.1501, 0.9828, 0.1271], ["W", 0.6511, 0.649, 0.0621], ["Se", 0.317, 0.3151, 0.997], ["Se", 0.3155, 0.3133, 0.1258], ["W", 0.819, 0.983, 0.0625], ["Se", 0.4834, 0.6494, 0.9979], ["Se", 0.4813, 0.6473, 0.1259], ["W", 0.651, 0.1502, 0.0631], ["Se", 0.316, 0.8147, 0.9987], ["Se", 0.3173, 0.8161, 0.1277], ["W", 0.8175, 0.4827, 0.0629], ["Se", 0.4841, 0.1478, 0.9979], ["Se", 0.4833, 0.1494, 0.1274], ["W", 0.9842, 0.8157, 0.0625], ["Se", 0.6513, 0.4824, 0.9977], ["Se", 0.6492, 0.4818, 0.1269], ["W", 0.9839, 0.3159, 0.0627], ["Se", 0.6517, 0.9835, 0.9992], ["Se", 0.6513, 0.9824, 0.1272], ["Hf", 0.5002, 0.1101, 0.3455], ["Hf", 0.4998, 0.9821, 0.8248], ["O", 0.1455, 0.643, 0.3621], ["Hf", 0.5711, 0.9809, 0.4503], ["O", 0.976, 0.3232, 0.3384], ["Y", 0.076, 0.8957, 0.3137], ["N", 0.0674, 0.5059, 0.6123], ["O", 0.6325, 0.2996, 0.3799], ["Hf", 0.878, 0.6313, 0.7537], ["Hf", 0.2074, 0.4406, 0.618], ["O", 0.3808, 0.0933, 0.5081], ["Hf", 0.7737, 0.3133, 0.7788], ["O", 0.6039, 0.8223, 0.5939], ["O", 0.5988, 0.0753, 0.6044], ["N", 0.3134, 0.6211, 0.2917], ["Hf", 0.3891, 0.7446, 0.7205], ["Y", 0.5714, 0.315, 0.6903], ["Hf", 0.4665, 0.5786, 0.278], ["O", 0.3268, 0.9666, 0.8067], ["O", 0.2211, 0.0472, 0.5914], ["Y", 0.8297, 0.3117, 0.4007], ["Hf", 0.6563, 0.5747, 0.3641], ["Hf", 0.4148, 0.0367, 0.5793], ["Hf", 0.1464, 0.699, 0.6497], ["O", 0.6801, 0.8991, 0.4142], ["O", 0.8544, 0.6428, 0.3771], ["O", 0.1157, 0.0609, 0.6945], ["Hf", 0.2347, 0.9645, 0.7414], ["N", 0.485, 0.4366, 0.3274], ["O", 0.9457, 0.5549, 0.8088], ["Hf", 0.3612, 0.3799, 0.4007], ["O", 0.9875, 0.1929, 0.4245], ["O", 0.6333, 0.6946, 0.2345], ["O", 0.7037, 0.4455, 0.7592], ["O", 0.8821, 0.8296, 0.2659], ["O", 0.893, 0.8912, 0.586], ["N", 0.2182, 0.3231, 0.341], ["Hf", 0.0301, 0.1501, 0.3429], ["O", 0.2315, 0.6245, 0.5149], ["O", 0.8482, 0.027, 0.3084], ["Hf", 0.2084, 0.6806, 0.4396], ["O", 0.2936, 0.8314, 0.5902], ["O", 0.4398, 0.1807, 0.2881], ["O", 0.3659, 0.152, 0.7157], ["O", 0.2149, 0.2754, 0.7848], ["O", 0.748, 0.4491, 0.4658], ["O", 0.5705, 0.7729, 0.6925], ["N", 0.1248, 0.053, 0.4898], ["O", 0.8027, 0.0042, 0.5039], ["Hf", 0.6897, 0.7959, 0.7542], ["Hf", 0.6662, 0.9313, 0.3363], ["Hf", 0.3281, 0.268, 0.2848], ["Hf", 0.9527, 0.0015, 0.4535], ["O", 0.8062, 0.7464, 0.8045], ["Y", 0.033, 0.1862, 0.7392], ["O", 0.8295, 0.9769, 0.7225], ["N", 0.7172, 0.2383, 0.7064], ["O", 0.4493, 0.4234, 0.6826], ["O", 0.3186, 0.6437, 0.65], ["Hf", 0.2911, 0.2076, 0.5288], ["N", 0.0515, 0.0003, 0.3856], ["N", 0.9551, 0.3172, 0.7742], ["N", 0.5454, 0.5363, 0.4295], ["Hf", 0.7237, 0.4759, 0.5532], ["N", 0.185, 0.3418, 0.6846], ["N", 0.5195, 0.355, 0.5213], ["Hf", 0.1148, 0.3624, 0.4651], ["Hf", 0.4138, 0.7488, 0.5585], ["Hf", 0.231, 0.0023, 0.4305], ["N", 0.2867, 0.8418, 0.7039], ["N", 0.4039, 0.8056, 0.4034], ["N", 0.0221, 0.4835, 0.4496], ["Hf", 0.3283, 0.433, 0.7454], ["Hf", 0.1672, 0.4789, 0.3405], ["Hf", 0.2745, 0.1992, 0.6524], ["O", 0.644, 0.1676, 0.8248], ["N", 0.2908, 0.363, 0.4816], ["O", 0.1845, 0.8055, 0.2683], ["N", 0.9826, 0.5547, 0.7047], ["Y", 0.9412, 0.8786, 0.668], ["Hf", 0.7271, 0.8139, 0.5388], ["O", 0.4877, 0.8939, 0.89], ["O", 0.4825, 0.931, 0.5202], ["Y", 0.6937, 0.0482, 0.6739], ["O", 0.7328, 0.4492, 0.6336], ["O", 0.3679, 0.4096, 0.2347], ["O", 0.0323, 0.8252, 0.7422], ["N", 0.6616, 0.6154, 0.5614], ["O", 0.8701, 0.2005, 0.6341], ["O", 0.0413, 0.7833, 0.6299], ["Hf", 0.5074, 0.7026, 0.4168], ["O", 0.4555, 0.0585, 0.4238], ["O", 0.1313, 0.0979, 0.2859], ["O", 0.2765, 0.955, 0.3532], ["O", 0.7562, 0.6998, 0.7044], ["N", 0.1257, 0.8004, 0.4545], ["N", 0.5268, 0.5857, 0.7834], ["Y", 0.0546, 0.8608, 0.5492], ["Hf", 0.5582, 0.2637, 0.4583], ["N", 0.529, 0.7241, 0.4956], ["O", 0.6752, 0.0973, 0.3731], ["Y", 0.7933, 0.1593, 0.552], ["N", 0.9286, 0.6245, 0.5335], ["O", 0.5526, 0.8809, 0.7738], ["Hf", 0.3142, 0.7891, 0.3229], ["O", 0.3722, 0.216, 0.4165], ["O", 0.2796, 0.5252, 0.4098], ["Hf", 0.9112, 0.6514, 0.4529], ["O", 0.8233, 0.3606, 0.5648], ["O", 0.8644, 0.8003, 0.4773], ["N", 0.2764, 0.5806, 0.763], ["O", 0.689, 0.1836, 0.4745], ["O", 0.3931, 0.552, 0.5775], ["O", 0.5053, 0.9477, 0.3045], ["O", 0.4497, 0.2101, 0.619], ["O", 0.2396, 0.2872, 0.5887], ["Y", 0.5689, 0.6194, 0.6391], ["Hf", 0.0123, 0.5038, 0.5355], ["Hf", 0.4851, 0.5178, 0.5121], ["N", 0.6063, 0.7174, 0.3406], ["Hf", 0.0716, 0.5137, 0.7676], ["O", 0.0266, 0.3186, 0.5328], ["Hf", 0.8701, 0.3846, 0.6497], ["H", 0.8704, 0.9083, 0.2733], ["H", 0.1648, 0.757, 0.2359], ["H", 0.6318, 0.6802, 0.1975], ["H", 0.7893, 0.7628, 0.2528], ["H", 0.834, 0.7642, 0.8403], ["H", 0.5409, 0.915, 0.9213], ["H", 0.4948, 0.5971, 0.8192], ["H", 0.5853, 0.5427, 0.7904]]}, "structure_after_r2scan": {"lattice_angstrom": [[11.424, 0.0, 0.0], [-5.712, 9.894, 0.0], [0.0, 0.0, 25.702]], "sites_fractional": [["W", 0.1324, 0.6075, 0.0654], ["Se", 0.7989, 0.2751, 0.0003], ["Se", 0.7993, 0.2751, 0.1303], ["W", 0.2996, 0.9417, 0.0649], ["Se", 0.9662, 0.6069, 0.9999], ["Se", 0.9662, 0.6087, 0.1302], ["W", 0.1321, 0.1073, 0.0643], ["Se", 0.7997, 0.7749, 0.9996], ["Se", 0.8026, 0.7764, 0.1285], ["W", 0.2982, 0.4401, 0.0648], ["Se", 0.9659, 0.1089, 0.9996], ["Se", 0.9667, 0.1082, 0.13], ["W", 0.4651, 0.7748, 0.065], ["Se", 0.132, 0.4412, 0.0], ["Se", 0.1327, 0.4406, 0.1304], ["W", 0.4657, 0.2743, 0.0649], ["Se", 0.1337, 0.9413, 0.9993], ["Se", 0.1327, 0.9415, 0.1297], ["W", 0.6324, 0.6083, 0.0647], ["Se", 0.2994, 0.2744, 0.9995], ["Se", 0.2976, 0.2724, 0.1293], ["W", 0.8006, 0.9423, 0.0648], ["Se", 0.4652, 0.6081, 0.9999], ["Se", 0.4634, 0.6072, 0.1291], ["W", 0.6323, 0.1088, 0.0654], ["Se", 0.2979, 0.7738, 0.0002], ["Se", 0.2991, 0.7751, 0.1303], ["W", 0.7992, 0.4417, 0.0653], ["Se", 0.4663, 0.1083, 0.9999], ["Se", 0.4654, 0.1081, 0.1304], ["W", 0.9675, 0.7747, 0.0642], ["Se", 0.6326, 0.4415, 0.0001], ["Se", 0.6318, 0.4415, 0.1301], ["W", 0.9658, 0.2748, 0.0651], ["Se", 0.6336, 0.9423, 0.0011], ["Se", 0.6331, 0.9413, 0.1301], ["Hf", 0.5106, 0.1211, 0.3464], ["Hf", 0.4901, 0.9865, 0.8268], ["O", 0.1517, 0.6518, 0.36], ["Hf", 0.5957, 0.9984, 0.4515], ["O", 0.9847, 0.3327, 0.3365], ["Y", 0.0774, 0.8978, 0.3194], ["N", 0.0803, 0.5294, 0.6137], ["O", 0.6472, 0.312, 0.3785], ["Hf", 0.8729, 0.6397, 0.7541], ["Hf", 0.2084, 0.4473, 0.6158], ["O", 0.3857, 0.1034, 0.5062], ["Hf", 0.7657, 0.3155, 0.7763], ["O", 0.6049, 0.8367, 0.5927], ["O", 0.6105, 0.0956, 0.6002], ["N", 0.3227, 0.6313, 0.2921], ["Hf", 0.39, 0.7486, 0.7257], ["Y", 0.5726, 0.3259, 0.6855], ["Hf", 0.4721, 0.584, 0.2757], ["O", 0.3239, 0.9834, 0.8069], ["O", 0.2263, 0.0546, 0.5912], ["Y", 0.8441, 0.3226, 0.4002], ["Hf", 0.6645, 0.589, 0.362], ["Hf", 0.4216, 0.0476, 0.5777], ["Hf", 0.1428, 0.7125, 0.6534], ["O", 0.6875, 0.9053, 0.4105], ["O", 0.8679, 0.6708, 0.375], ["O", 0.1191, 0.0681, 0.6963], ["Hf", 0.2338, 0.9725, 0.7403], ["N", 0.4916, 0.4468, 0.3262], ["O", 0.945, 0.5742, 0.81], ["Hf", 0.3694, 0.3912, 0.3998], ["O", 0.9932, 0.2107, 0.4269], ["O", 0.6448, 0.6859, 0.2333], ["O", 0.7007, 0.4511, 0.7567], ["O", 0.8986, 0.8428, 0.2619], ["O", 0.8979, 0.9136, 0.5861], ["N", 0.2259, 0.3318, 0.3405], ["Hf", 0.0364, 0.1584, 0.3395], ["O", 0.238, 0.6461, 0.5131], ["O", 0.8544, 0.0388, 0.3036], ["Hf", 0.2129, 0.6926, 0.4371], ["O", 0.3113, 0.8432, 0.5956], ["O", 0.4493, 0.1906, 0.2891], ["O", 0.3717, 0.1477, 0.7079], ["O", 0.2202, 0.2862, 0.7807], ["O", 0.7585, 0.4695, 0.4634], ["O", 0.5816, 0.8135, 0.6929], ["N", 0.1362, 0.0685, 0.4891], ["O", 0.7921, 0.0158, 0.5002], ["Hf", 0.692, 0.8136, 0.7548], ["Hf", 0.6758, 0.943, 0.3334], ["Hf", 0.3353, 0.2748, 0.2847], ["Hf", 0.9636, 0.0207, 0.4529], ["O", 0.8035, 0.7568, 0.8051], ["Y", 0.0296, 0.1958, 0.7396], ["O", 0.8351, 0.9922, 0.7232], ["N", 0.7154, 0.2448, 0.704], ["O", 0.4438, 0.4254, 0.6794], ["O", 0.3398, 0.6263, 0.6606], ["Hf", 0.3051, 0.2236, 0.5295], ["N", 0.0466, 0.012, 0.3849], ["N", 0.9509, 0.3275, 0.7742], ["N", 0.5549, 0.5522, 0.4275], ["Hf", 0.7302, 0.493, 0.5538], ["N", 0.175, 0.338, 0.6811], ["N", 0.5318, 0.3717, 0.519], ["Hf", 0.1256, 0.3767, 0.4675], ["Hf", 0.4199, 0.7648, 0.554], ["Hf", 0.2539, 0.0168, 0.4345], ["N", 0.2856, 0.841, 0.7084], ["N", 0.4074, 0.8155, 0.4019], ["N", 0.0303, 0.4925, 0.4504], ["Hf", 0.3194, 0.4429, 0.7395], ["Hf", 0.1752, 0.4876, 0.3397], ["Hf", 0.2734, 0.2058, 0.6517], ["O", 0.6408, 0.1675, 0.8223], ["N", 0.3031, 0.3756, 0.4807], ["O", 0.1932, 0.8203, 0.2695], ["N", 0.9819, 0.5642, 0.7058], ["Y", 0.9401, 0.8899, 0.6689], ["Hf", 0.7317, 0.8289, 0.5391], ["O", 0.467, 0.9158, 0.8966], ["O", 0.4856, 0.9458, 0.5177], ["Y", 0.6957, 0.0557, 0.6698], ["O", 0.7417, 0.4606, 0.633], ["O", 0.372, 0.4133, 0.2333], ["O", 0.0307, 0.83, 0.7396], ["N", 0.6647, 0.6304, 0.5634], ["O", 0.8787, 0.2153, 0.6339], ["O", 0.0449, 0.7982, 0.6299], ["Hf", 0.5122, 0.7147, 0.4137], ["O", 0.473, 0.0724, 0.4247], ["O", 0.1374, 0.1036, 0.287], ["O", 0.2855, 0.9687, 0.3556], ["O", 0.7524, 0.7144, 0.7042], ["N", 0.1308, 0.813, 0.4528], ["N", 0.5236, 0.5992, 0.7736], ["Y", 0.0544, 0.8771, 0.549], ["Hf", 0.5741, 0.2818, 0.4567], ["N", 0.5383, 0.7407, 0.4927], ["O", 0.6867, 0.1061, 0.3737], ["Y", 0.8081, 0.1803, 0.5516], ["N", 0.936, 0.6422, 0.5329], ["O", 0.5441, 0.8729, 0.7837], ["Hf", 0.3238, 0.8, 0.3221], ["O", 0.3866, 0.2299, 0.4148], ["O", 0.2841, 0.5327, 0.4095], ["Hf", 0.9155, 0.671, 0.4524], ["O", 0.8373, 0.3803, 0.5636], ["O", 0.8734, 0.8199, 0.4795], ["N", 0.2671, 0.5842, 0.7673], ["O", 0.7041, 0.2018, 0.4745], ["O", 0.3925, 0.5673, 0.5732], ["O", 0.5141, 0.9595, 0.3039], ["O", 0.4544, 0.2265, 0.6121], ["O", 0.247, 0.298, 0.5877], ["Y", 0.5556, 0.639, 0.6409], ["Hf", 0.024, 0.5266, 0.5357], ["Hf", 0.494, 0.5339, 0.5107], ["N", 0.6116, 0.7276, 0.3372], ["Hf", 0.0664, 0.5246, 0.771], ["O", 0.0516, 0.3442, 0.5382], ["Hf", 0.8772, 0.3972, 0.65], ["H", 0.886, 0.9213, 0.2673], ["H", 0.1665, 0.7677, 0.238], ["H", 0.6417, 0.654, 0.1984], ["H", 0.8069, 0.7716, 0.2505], ["H", 0.8194, 0.7608, 0.8419], ["H", 0.5246, 0.9054, 0.921], ["H", 0.4904, 0.6052, 0.8099], ["H", 0.5775, 0.5502, 0.7782]]}, "definitions": "The barrier for holes is the channel's valence edge less the insulator's, and that for electrons is the insulator's conduction edge less the channel's. By our own rule, the glass's valence edge passes over one filled level for every 20 anions, which in oxides usually puts it 0.2 to 0.7 eV under the highest, and with nitrogen can put it further. Its conduction edge passes over up to as many empty levels that are spread over fewer than ten atoms.", "run_times": ["r²SCAN and HSE06 on the channel in our DFT code, 2 runs (3 to 12 atoms): 24 to 45 s each on 16 vCPUs (AMD EPYC, Intel Xeon).", "melt, quench and vibrations of the glass with PET-MAD, 6 runs (106 atoms): 1,800 to 2,693 s each on 4 vCPUs (AMD EPYC).", "r²SCAN relaxation of the glass in our DFT code, 6 runs (106 atoms): 135 to 585 s each on 16 vCPUs (AMD EPYC).", "levels of the glass in our DFT code, once with HSE06 and twice with dielectric-dependent PBE0, 6 runs (106 atoms): 565 to 1,145 s each on 16 vCPUs (AMD EPYC).", "melt and quench of the film with PET-MAD, 16 runs (131 atoms): 1,920 to 2,799 s each on 4 vCPUs (AMD EPYC).", "relaxation of the sheet on the film with PET-MAD and D3, 16 runs (167 atoms): 515 to 703 s each on 4 vCPUs (AMD EPYC).", "r²SCAN+rVV10 relaxation of the stack in our DFT code, 16 runs (167 atoms): 125 to 230 s each on 16 vCPUs (AMD EPYC)."]}